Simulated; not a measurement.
{"property": "core-level binding energies and their shifts (XPS)", "surface": "bare Rh(111)", "species": "SiH3 (silyl radical), after a reaction on the surface. It is split into SiH (bonded to the surface's Rh) and 2 × H (bonded to the surface's Rh). Within the adsorbate 2 Si–H bonds opened.", "structure_from": "r²SCAN+rVV10 in our DFT code relaxed it, after a search with a learned potential. That search was for the whole adsorbate and met this product on the way, so other products may lie lower, and the barrier to it wasn't calculated. In that functional it lies at -4.91 eV from the clean slab and the free adsorbate.", "series": ["Core levels of the products of the adsorption of SiHx on bare Rh(111), changing the number of H", "Core levels of the products of the adsorption of SiH3 on the close-packed faces of bare metals, changing the metal"], "slab": "The slab was cut from the bulk crystal, with 4 atomic layers. The lowest 2 are held at the bulk's places. Here its cell has 64 Rh, Si and 3 H in all, on 0.99 nm², which makes 1.01 of the added species per nm².", "definition": "A binding energy is the energy that takes one electron out of that atom's core shell, with the other electrons relaxed and the nuclei held, as in the main line of an X-ray photoelectron spectrum (XPS). It counts from the Fermi level. For a shift from a gas, the clean face's work function is added. A shift is this line less the other, so that a positive one is a higher binding energy. Its initial-state part is the change in the depth of the shell's Kohn–Sham level without a hole, and its final-state part is the rest, which is negative where the hole is better screened. Satellites, multiplets and vibrations are left out.", "method": "Plane-wave PAW DFT in VASP 6.6.1, in r²SCAN, RPBE and PBEsol, all on that one structure, with a cutoff of 450 eV, real-space projectors, Gaussian smearing of 0.15 eV, a Γ-centred 3×3 mesh, and the Coulomb kernel cut off across the vacuum. The PAW files are Rh, Si_GW and H. Each energy is the difference of two self-consistent total energies, with and without the hole (ΔSCF). The hole is spherical and has no spin, and the rest of the core is frozen. The runs have no spin. The electron goes to the Fermi level. Our own classical correction, for a charge and its mirror image with the calculated dipole, takes out the repulsion of the hole's periodic images. Charges are Bader's, from critic2, and count the hole's own. They're only a rough guide to a shift, since a hole makes its atom's basin swell, and the border between two atoms of one element moves easily. So a species' gain of Bader electrons overstates what the hole draws from the slab, most of all where its atom is bonded to the surface. A bond here is a distance within about 0.4 Å of the sum of two covalent radii. For H that is 0.3 Å, so a line's fragment may be named without an H that bridges to the surface.", "scale": "The calculation gives only differences, so each functional is made to match one measured line of each element, which no shift depends on: Si 2p3/2 at 107.1 eV in SiH4 gas (our estimate from the 107.3 eV that Ozaki et al., 2016 give for Si 2p, which we take for the doublet's centre); Rh 3d5/2 at 307.2 eV from the Fermi level in rhodium (as given by the X-Ray Data Booklet).", "known_errors": "Our lab check was on faces of metals, clean and with atoms or small molecules. r²SCAN missed 19 measured shifts of the substrate's own top atoms by 0.07 eV on average, or 20% of their mean size (RPBE by 0.06 eV and PBEsol by 0.06 eV), and by 0.1 at most, and had the right sign in 15 of the 15 of 0.2 eV or more. It missed 34 binding energies by 0.20 eV on average, or 0.05% (RPBE by 0.26 eV and PBEsol by 0.27 eV), and by 0.7 at most. In a change of those from one species or surface to another it missed by 0.29 eV, or 23% of the changes' mean size. That met our own marks. It had no case like this one, with such a species on this sort of substrate, so these values' errors may be larger. On the molecules by which we chose the PAW files, r²SCAN's shifts differed on average from those of all-electron PySCF, whose whole core relaxes, by 0.18 eV for Si (7%; 6 molecules; 0.11 eV in the final-state part alone). No all-electron calculation has tested the frozen core of Rh. In tests on Al, Cu or Ru, a line moved by 0.02 eV on average and 0.07 at most with the holes twice as far apart, at the same coverage (6 holes, in PBEsol); by 0.01 eV on average and 0.02 at most with a finer k-mesh (6 holes, in PBEsol); by 0.04 eV on average and 0.14 at most with a cutoff of 600 eV and exact projectors (6 holes, in r²SCAN). At the top of a tall species the holes' distance moved one by 0.11 eV. No thicker slab of a metal was tested. No shift of a surface species from a free molecule was checked against measurements, and such a one also has the error of the face's vacuum level. The lines are for this coverage, and include the field of the species in the other cells. In three PBEsol tests outside metals, a quarter of the coverage moved a line by 0.14 to 0.37 eV, or 14 to 27% of the species' change to the vacuum level. A line also depends on its structure: bonds 0.02 Å shorter moved one molecule's Hf 4f by 0.22 eV.", "substrate": {"about": "Its own lines are of a hole in a supercell of 64 atoms of the bulk crystal, at the slab's calculated lattice. The scales' crystals have lattices of their own, so even a pure metal's line can differ a little from the one that sets its scale.", "binding_energy_eV": {"Rh 3d5/2": {"r²SCAN": 307.22, "RPBE": 307.22, "PBEsol": 307.22}}, "clean_face's_work_function_eV": {"r²SCAN": 5.14, "RPBE": 4.97, "PBEsol": 5.29}, "work_function_with_the_species_in_r²SCAN_eV": 5.0}, "lines": [{"line": "Si 2p3/2", "atom": "Si1", "which_is": "Si in SiH, bonded to H, and to 3 Rh of the surface", "atoms_like_it_with_itself": 1, "bond_lengths_ang": {"H": [1.49], "surface Rh": [2.28, 2.28, 2.28]}, "height_over_the_clean_face's_outermost_heavy_atom_ang": 1.7, "binding_energy_eV": {"r²SCAN": 99.05, "RPBE": 99.13, "PBEsol": 99.23}, "shifts": [{"from": "free SiH4's Si bonded to 4 H", "eV": {"r²SCAN": -2.92, "RPBE": -3.0, "PBEsol": -2.58}, "initial-state_part_in_r²SCAN_eV": 1.14, "final-state_part_in_r²SCAN_eV": -4.06}], "in_r²SCAN": {"bader_charge_without_and_with_the_hole_e": [1.65, 0.45], "species'_gain_of_bader_electrons_with_the_hole": 1.86, "correction_for_the_hole's_images_already_included_eV": 0.0}}, {"line": "Rh 3d5/2", "atom": "Rh2", "which_is": "surface Rh bonded to H and 9 Rh, and to Si of the species", "atoms_like_it_with_itself": 2, "bond_lengths_ang": {"H": [1.79], "Rh": "2.68 to 2.79", "species Si": [2.28]}, "height_over_the_clean_face's_outermost_heavy_atom_ang": 0.1, "binding_energy_eV": {"r²SCAN": 307.05, "RPBE": 307.02, "PBEsol": 306.98}, "shifts": [{"from": "the substrate's own line", "eV": {"r²SCAN": -0.17, "RPBE": -0.2, "PBEsol": -0.24}, "initial-state_part_in_r²SCAN_eV": -0.42, "final-state_part_in_r²SCAN_eV": 0.25}], "in_r²SCAN": {"bader_charge_without_and_with_the_hole_e": [-0.32, -0.36], "correction_for_the_hole's_images_already_included_eV": 0.0}}, {"line": "Rh 3d5/2", "atom": "Rh3", "which_is": "surface Rh bonded to H and 9 Rh", "atoms_like_it_with_itself": 4, "bond_lengths_ang": {"H": [1.88], "Rh": "2.63 to 2.74"}, "height_over_the_clean_face's_outermost_heavy_atom_ang": 0.0, "binding_energy_eV": {"r²SCAN": 306.82, "RPBE": 306.81, "PBEsol": 306.8}, "shifts": [{"from": "the substrate's own line", "eV": {"r²SCAN": -0.4, "RPBE": -0.41, "PBEsol": -0.41}, "initial-state_part_in_r²SCAN_eV": -0.45, "final-state_part_in_r²SCAN_eV": 0.05}], "in_r²SCAN": {"bader_charge_without_and_with_the_hole_e": [0.0, -0.12], "correction_for_the_hole's_images_already_included_eV": 0.0}}, {"line": "Rh 3d5/2", "atom": "Rh4", "which_is": "surface Rh bonded to 9 Rh, and to Si of the species", "atoms_like_it_with_itself": 1, "bond_lengths_ang": {"Rh": "2.61 to 2.79", "species Si": [2.28]}, "height_over_the_clean_face's_outermost_heavy_atom_ang": 0.1, "binding_energy_eV": {"r²SCAN": 306.98, "RPBE": 306.96, "PBEsol": 306.93}, "shifts": [{"from": "the substrate's own line", "eV": {"r²SCAN": -0.24, "RPBE": -0.26, "PBEsol": -0.28}, "initial-state_part_in_r²SCAN_eV": -0.44, "final-state_part_in_r²SCAN_eV": 0.2}], "in_r²SCAN": {"bader_charge_without_and_with_the_hole_e": [-0.38, -0.42], "correction_for_the_hole's_images_already_included_eV": 0.0}}], "agreement_of_the_functionals": {"shifts_whose_sign_they_agree_on": 4, "shifts_whose_sign_they_disagree_on": 0, "their_mean_span": "0.14 eV, or 15% of the shifts' mean size"}, "clean_face's_top_atoms'_binding_energies_in_r²SCAN_eV": ["Rh bonded to 9 Rh, 0.0 Å deep: 306.79", "Rh bonded to 12 Rh, 2.2 Å deep: 307.41"], "structure": {"about": "In Å, with z along the outward normal. The atoms with lines are numbered, and the rest of the species and the slab's nearest atoms follow.", "cell_ang": [[10.714, 0.0, 0.0], [-5.357, 9.279, 0.0], [0.0, 0.0, 20.0]], "atoms": ["Si1 0.00 0.00 0.00", "Rh2 -1.43 -0.76 -1.61", "Rh3 3.93 -5.36 -1.68", "Rh4 1.36 -0.78 -1.65", "H 0.00 0.00 1.49", "H -2.74 -1.52 -0.67", "H 5.30 -6.14 -0.67", "Rh -0.05 1.62 -1.61", "Rh 2.63 -3.07 -1.71", "Rh 3.97 -0.75 -1.71", "Rh 2.63 -4.61 -3.86", "Rh 1.28 -5.38 -1.72", "Rh 5.29 -3.05 -1.71", "Rh 1.28 -2.29 -3.87", "Rh 2.62 0.03 -3.87", "Rh 5.31 -4.62 -3.86", "Rh -2.74 -3.10 -1.69", "Rh -4.11 -0.73 -1.68", "Rh 2.59 -7.68 -1.71", "Rh 3.97 -6.94 -3.86", "Rh 2.66 1.58 -1.70", "Rh -0.04 -3.09 -1.70", "Rh -1.38 -2.28 -3.85", "Rh -2.72 0.03 -3.86", "Rh -0.05 0.03 -3.84", "Rh 6.67 -5.36 -1.69"]}, "run_times": ["the ground state of a slab in VASP, in PBEsol and then RPBE and then r²SCAN (68 atoms): 1,797 s on 16 vCPUs (AMD EPYC).", "a core hole of a slab in VASP, in PBEsol and then RPBE and then r²SCAN, 4 runs (68 atoms): 1,561 to 3,675 s each on 16 vCPUs (AMD EPYC)."]}